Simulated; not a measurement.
{"formula": "Nd3AgSiSe7", "space_group": "P6_3", "property": "relaxed structure and formation energy", "method": {"name": "r²SCAN+rVV10", "program": "our DFT code"}, "notes": ["A learned potential took the relaxation's first steps, and DFT finished it. No distortion of lower symmetry was looked for, except any that an order of spins or orbitals brings, so the crystal may be unstable against one.", "The hull is built from a list of measured and predicted phases of these elements, in the same method. Most of those were relaxed by a learned potential and then loosely by DFT, which in a few left the potential's cell as it was.", "A label such as Se1 counts that element's sites, in the structure's order.", "Our list of phases has no other structure of this formula, so none was compared.", "Nd is calculated as trivalent, with its 4f electrons held in the core, so their moment and levels are left out. Its PAW file is pslibrary's, regenerated with an added f projector that was set by agreement with VASP.", "Holding 4f in the core leaves false steps in formation energy from one lanthanide to the next. The energy above the hull mostly cancels these steps. A frozen 4f shell overstates the lanthanides' contraction. In our r²SCAN tests against measured cells, insulators' volumes were typically 2% too large with Pr or Nd and 1 to 2% too small with Dy to Tm, against 0.5% too large with Y, La or Lu.", "r²SCAN+rVV10 puts Cu's and Ag's filled d levels too high, so such a compound's gap is typically 0.6 to 1.1 eV too narrow, and can close."], "values": {"formation_energy_eV_per_atom": -1.584, "energy_above_hull_meV_per_atom": 0, "band_gap_eV": 1.69, "gap_is_direct": false, "least_direct_gap_eV": 1.91, "density_g_per_cm3": 6.28, "volume_Å3_per_atom": 24.7, "magnetic_order_without_4f_moments": "none", "dimensions_of_bonding": 3, "is_polar": true, "nearest_neighbours_Å": {"Si–Se": 2.25, "Ag–Se": 2.54, "Nd–Se": 2.98}, "neighbours": {"Ag": "3 Se at 2.54 Å, 2 Ag at 3.00 Å and 3 Nd at 3.37 Å [AgSe₃ trigonal plane]", "Nd": "8 Se at 2.98 to 3.21 Å and 1 Ag at 3.37 Å", "Si": "4 Se (1 at 2.25 and 3 at 2.29 Å) [SiSe₄ tetrahedron, angles 106 to 113°]", "Se1": "1 Si at 2.25 Å and 3 Nd at 3.18 Å", "Se2": "1 Ag at 2.54 Å and 4 Nd (1 at 3.02, 2 at 3.03 and 1 at 3.21 Å)", "Se3": "1 Si at 2.29 Å and 3 Nd (1 at 2.98, 1 at 3.10 and 1 at 3.20 Å)"}, "shortest_distances_of_other_pairs_Å": {"Nd–Si": 3.81}, "lowest_mixture_of_other_formulas": [{"formula": "Nd12Si5Se28", "space_group": "P1", "share_of_atoms": 0.656, "formation_energy_eV_per_atom": -1.656, "structure_is_from": "the Materials Project"}, {"formula": "Nd2Se3", "space_group": "Pnma", "share_of_atoms": 0.188, "formation_energy_eV_per_atom": -2.229, "structure_is_by_analogy": true}, {"formula": "Ag8SiSe6", "space_group": "Pmn2_1", "share_of_atoms": 0.156, "formation_energy_eV_per_atom": -0.23, "structure_is_from": "Alexandria"}], "energy_above_that_mixture_meV_per_atom": -43}, "structure": {"cell": {"a": 10.673, "c": 6.009}, "sites": [["Ag", "2a", 0, 0, 0], ["Nd", "6c", 0.127, 0.358, 0.0452], ["Si", "2b", "1/3", "2/3", 0.6351], ["Se", "2b", "1/3", "2/3", 0.2614], ["Se", "6c", 0.0956, 0.2703, 0.5295], ["Se", "6c", 0.1081, 0.5855, 0.7837]], "relaxed_in": "r²SCAN+rVV10", "before_relaxation": {"source": "a calculated one from the Materials Project", "space_group": "P6_3", "cell": {"a": 10.766, "c": 6.076}, "sites": [["Ag", "2a", 0, 0, 0], ["Nd", "6c", 0.1264, 0.3574, 0.0502], ["Si", "2b", "1/3", "2/3", 0.6402], ["Se", "2b", "1/3", "2/3", 0.266], ["Se", "6c", 0.0958, 0.2711, 0.5332], ["Se", "6c", 0.1087, 0.5867, 0.7915]]}}, "notes_on_the_results": {"notes": ["Through its 3 Se, Ag shares edges with 3 Nd, and corners with 6 Nd. Through its 8 Se, Nd shares faces with 2 Nd, edges with 1 Ag, 4 Nd and 1 Si, and corners with 2 Ag, 6 Nd and 2 Si. Through its 4 Se, Si shares edges with 3 Nd, and corners with 6 Nd.", "The formation energy is relative to fcc Ag, double hcp Nd, diamond Si and trigonal Se.", "The relaxed crystal is itself among the listed phases, one from the Materials Project, and the Materials Project or the COD lists a sample in its space group.", "No moments survive from a start with parallel spins.", "The band gap is indirect, from a point near k = (0, 0, 0.24) to K. The least direct gap lies at a point near k = (0.33, 0.17, 0). Here k is in the reciprocal axes of the conventional cell."], "on_the_method": {"known_error": "On compounds with a large volume per atom in our tests, it missed measured formation enthalpies by 0.06 eV per atom and volumes by 1.7% on average. Its competing phases and elements may have used any of our builds. Put on one zero, their energies agreed within 0.13 meV per atom in nine of ten, but about one magnetic run in fifty ended in another state."}}, "run_times": {"relaxation_and_ground_state": ["The learned potential PET-OMat, first guess at the structure, which DFT may not use (24 atoms): 6 s on 4 vCPUs (AMD EPYC).", "Our DFT code, r²SCAN+rVV10 single point, 2 runs (24 atoms): 18 s (36 k-points, spin-polarised) and 20 s (96 k-points) on 16 vCPUs (AMD EPYC).", "Our DFT code, r²SCAN+rVV10 relaxation (24 atoms, 36 k-points, 7 steps): 28 s on 16 vCPUs (AMD EPYC).", "Our DFT code, r²SCAN+rVV10 single point with band energies, 3 runs (24 atoms, 36 k-points): from 20 s (bands at 14 k-points) to 29 s (bands at 37 k-points) on 16 vCPUs (AMD EPYC), summing to 73 s.", "Together these used 37 vCPU-minutes."]}}